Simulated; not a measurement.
{"formula": "La2Ni2O5", "space_group": "P4_2/m", "property": "dielectric response", "method": {"name": "r²SCAN+U (U = 2.4 eV on Ni) perturbation theory, at 0 K", "program": "dft", "known_error": "In our tests against measurements, in r²SCAN without a U, electronic permittivities over 5, in transition metals' compounds, were typically 16% too high (12 crystals), and static ones under 20 in those compounds were 13% off (10, mostly measured at room temperature)."}, "notes": ["The indices and the reflectance, at normal incidence, hold well below the gap and above the vibrations, and the polarisability is by Clausius and Mossotti's relation. A single permittivity is a mean over directions, and the single index and the reflectance follow from the mean electronic permittivity. The principal indices are listed lowest first, and the birefringence is their spread.", "Tensors have x along a and y in the plane of a and b, and a Born tensor is that of the atom at its site's listed position, with a row for each direction of the field. An element's sites are numbered in the structure's order.", "The listed frequencies are harmonic, at Γ and transverse, with each degenerate set given once. Stability away from Γ wasn't calculated.", "The remaining notes are on the crystal's structure and ground state.", "In a compound of low-spin Fe, Co or Ni without moments, the gap in r²SCAN+U can be too wide as well as too narrow."], "caution": "Some of these results are doubtful; see the notes after them.", "structure": {"cell": {"a": 6.631, "c": 5.386}, "sites": [["La", "4j", 0.1089, 0.27, 0], ["Ni", "4j", 0.4124, 0.6734, 0], ["O", "2e", 0, 0, 0.25], ["O", "8k", 0.2233, 0.5879, 0.2443]], "relaxed_in": "r²SCAN+U (U = 2.4 eV on Ni)", "starting_structure": "a guess, made by putting other elements into another crystal's structure, and relaxing or resizing it with learned potentials"}, "values": {"static_permittivity": 15.5, "electronic_permittivity": 5.59, "ionic_permittivity": 9.89, "refractive_index": 2.36, "principal_refractive_indices": [2.278, 2.278, 2.529], "birefringence": 0.25, "reflectance_below_the_gap": 0.165, "electronic_polarisability_Å3_per_formula_unit": 17.1, "static_permittivity_tensor": [[15.6, 0, 0], [0, 15.6, 0], [0, 0, 15.2]], "electronic_permittivity_tensor": [[5.19, 0, 0], [0, 5.19, 0], [0, 0, 6.39]], "born_charges_e": [{"site": "La", "mean": 4.46, "tensor": [[4.97, 0.83, 0], [0.75, 4.36, 0], [0, 0, 4.04]]}, {"site": "Ni", "mean": 1.05, "tensor": [[1.01, 0.66, 0], [0.63, 0.17, 0], [0, 0, 1.97]]}, {"site": "O1", "mean": -3.01, "tensor": [[-3.13, -0.16, 0], [0.16, -3.13, 0], [0, 0, -2.78]]}, {"site": "O2", "mean": -2.0, "tensor": [[-1.75, 0.06, -0.2], [0.04, -1.94, -0.22], [-0.19, 0.14, -2.31]]}], "infrared_active_frequencies_cm-1": [123, 138, 163, 251, 312, 378, 380, 417, 467, 502, 512, 565], "permittivity_that_each_adds": [1.53, 1.23, 2.83, 0.14, 0.97, 1.82, 0.04, 0.05, 0.57, 0.01, 0.66, 0.05], "other_optical_frequencies_cm-1": [101, 108, 121, 165, 179, 179, 202, 206, 227, 228, 248, 308, 320, 327, 348, 407, 420, 420, 466, 473, 491, 502, 511, 525, 570, 603], "highest_polar_longitudinal_frequency_cm-1": 606}, "ground_state": {"method": "r²SCAN+U", "program": "dft", "energy_above_hull_meV_per_atom": 148, "magnetic_order": "none"}, "notes_on_the_results": {"notes": ["The k-mesh may be coarse for the vibrations. It wasn't refined further, since a small error in their forces would change the static permittivity by under 4%.", "Of the 9.89 that the ions add to the mean permittivity, 2.83 comes from the vibration at 163 cm⁻¹ (kinetic energy 59% La and 32% Ni), 1.82 from that at 378 cm⁻¹ (94% O) and 1.53 from that at 123 cm⁻¹ (74% La and 19% Ni). The polar vibrations' mean frequency, weighted by what each adds and taken over inverse squares, is 181 cm⁻¹.", "The lowest optical vibration's kinetic energy is 85% La, and the highest one's 99% O.", "The structure's symmetry forbids piezoelectricity.", "The remaining notes are on the crystal's structure and ground state.", "Another structure of this formula, one from the Materials Project in space group Ima2, lies 72 meV per atom below the crystal.", "Another structure of this formula, one from the Materials Project in space group C2/c, lies 56 meV per atom below the crystal."]}, "run_times": {"this_property": ["r²SCAN+U DFPT Γ-point phonons, permittivity and Born charges with their ground state (18 atoms, 72 k-points, further k-points of its own for the field's response): 64 s on 16 vCPUs (AMD EPYC)."]}}